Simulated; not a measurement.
{"formula": "Cr2NiPd8", "space_group": "C2/m", "property": "plasma frequency and Fermi velocity", "method": {"name": "r²SCAN", "program": "The DFT code and BoltzTraP2 26.3.1", "known_error": "In our tests on 28 metals, its plasma frequencies missed the measured ones by 13% in the median and were mostly too high, most of all in the magnets Fe and FeSn, at 1.7 and 2.6 times the measured."}, "notes": ["BoltzTraP2 interpolated the bands from 10664 irreducible k-points. The sums over the Fermi surface are at 300 K, without spin–orbit coupling. The plasma frequency is Drude's, unscreened. All electrons are taken to have one mean free path λ, which isn't calculated. Correlations that make electrons heavier are left out.", "These are the figures of the magnetic order that is given, and can change much with that order.", "The remaining notes are on the crystal's structure and ground state.", "r²SCAN puts the magnetic metals Cr, Fe and Co too low in energy beside many of their compounds, so one that has been made can seem unstable, most of all where that element is among its competing phases.", "r²SCAN can give a metal moments that are too large, or that the real one lacks, and can choose the wrong order."], "structure": {"cell": {"a": 13.793, "b": 3.934, "c": 6.115, "beta": 106.22}, "sites": [["Cr", "4i", 0.2745, 0, 0.3599], ["Ni", "2a", 0, 0, 0], ["Pd", "4i", 0.0952, 0, 0.4546], ["Pd", "4i", 0.1791, 0, 0.9168], ["Pd", "4i", 0.3592, 0, 0.8099], ["Pd", "4i", 0.456, 0, 0.2674]], "relaxed_in": "r²SCAN", "starting_structure": "a calculated one from the Alexandria database"}, "values": {"plasma_frequency_eV": 2.4, "rms_fermi_velocity_1e5_m_per_s": 1.93, "resistivity_times_mean_free_path_1e-16_ohm_m2": 19.3, "lowest_plasma_frequency_eV": 2.12, "highest_plasma_frequency_eV": 2.54, "resistivity_times_mean_free_path_along_best_axis_1e-16_ohm_m2": 17.5, "resistivity_times_mean_free_path_along_worst_axis_1e-16_ohm_m2": 22.5}, "ground_state": {"method": "r²SCAN", "program": "dft", "energy_above_hull_meV_per_atom": 37, "magnetic_order": "antiferromagnetic"}, "notes_on_the_results": {"notes": ["The plasma frequency is 2.54 eV along b, 2.52 at 9° from [10−1] and 2.12 at 30° from the normal to the ab plane, with a root mean square of 2.40. On their own k-mesh, these sums have 0.85 states per eV and atom at the Fermi level.", "The resistivity times λ is 17.5 × 10⁻¹⁶ Ω m² along b, 18.5 along [10−1] and 22.5 at 20° from the normal to the ab plane, with a harmonic mean of 19.3."]}, "run_times": {"this_property": ["r²SCAN single point with band energies, 86 runs (22 atoms, 294 k-points, spin-polarised): from 92 s to 9.2 min (both of those: bands at 223 k-points) on 16 vCPUs, summing to 3.9 h.", "BoltzTraP2, band interpolation and Boltzmann transport, 4 runs (22 atoms, 30 bands): from 4 s (72 irreducible k-points) to 12 s (1,314 irreducible k-points) on 4 vCPUs (Intel Xeon), summing to 27 s.", "BoltzTraP2, band interpolation and Boltzmann transport, 2 runs (22 atoms, 30 bands): 73 s (3,726 irreducible k-points) and 5.4 min (10,664 irreducible k-points) on 32 vCPUs (AMD EPYC).", "Together these used 66 vCPU-hours."]}}